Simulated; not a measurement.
{"formula": "DyPdPb", "space_group": "P-62m", "property": "plasma frequency and Fermi velocity", "method": {"name": "r²SCAN", "program": "Our DFT code and BoltzTraP2 26.3.1", "known_error": "In our tests on 28 metals, its plasma frequencies missed the measured ones by 13% in the median and were mostly too high, most of all in the magnets Fe and FeSn, at 1.7 and 2.6 times the measured."}, "notes": ["BoltzTraP2 interpolated the bands from 108 irreducible k-points. The sums over the Fermi surface are at 300 K, without spin–orbit coupling. The plasma frequency is Drude's, unscreened. All electrons are taken to have one mean free path λ, which isn't calculated. Correlations that make electrons heavier are left out.", "The remaining notes are on the crystal's structure and ground state.", "Dy is calculated as trivalent, with its 4f electrons held in the core, so their moment and levels are left out. Its PAW file is pslibrary's, regenerated with an added f projector that was set by agreement with VASP.", "The ground state's values with spin–orbit coupling are our DFT code's without it, plus the changes that VASP finds in r²SCAN, since our DFT code can't add it with our PAW files that hold 4f electrons in the core."], "caution": "The crystal's structure or ground state is in some doubt; see the notes after the results.", "structure": {"cell": {"a": 7.801, "c": 3.833}, "sites": [["Dy", "3f", 0.3982, 0, 0], ["Pd", "1a", 0, 0, 0], ["Pd", "2d", "1/3", "2/3", 0.5], ["Pb", "3g", 0.7314, 0, 0.5]], "relaxed_in": "r²SCAN", "starting_structure": "a calculated one from the Materials Project"}, "values": {"plasma_frequency_eV": 3.05, "rms_fermi_velocity_1e5_m_per_s": 5.26, "resistivity_times_mean_free_path_1e-16_ohm_m2": 29.2, "lowest_plasma_frequency_eV": 1.76, "highest_plasma_frequency_eV": 4.66, "resistivity_times_mean_free_path_along_best_axis_1e-16_ohm_m2": 13.6, "resistivity_times_mean_free_path_along_worst_axis_1e-16_ohm_m2": 68.6}, "ground_state": {"method": "r²SCAN", "program": "our DFT code", "energy_above_hull_meV_per_atom": 0, "magnetic_order_without_4f_moments": "none"}, "notes_on_the_results": {"notes": ["The plasma frequency is 1.76 eV in the ab plane and 4.66 along c, with a root mean square of 3.05. On their own k-mesh, these sums have 0.29 states per eV and atom at the Fermi level.", "The resistivity times λ is 68.6 × 10⁻¹⁶ Ω m² in the ab plane and 13.6 along c, with a harmonic mean of 29.2.", "The remaining notes are on the crystal's structure and ground state.", "Learned potentials relaxed some other structures of this formula and put them higher, and DFT didn't calculate them, so one may still be lower."]}, "run_times": {"this_property": ["Our DFT code, r²SCAN single point with band energies (9 atoms, 250 k-points, bands at 49 k-points): 27 s on 4 vCPUs (AMD EPYC).", "Our DFT code, r²SCAN single point with band energies, 2 runs (9 atoms, 250 k-points): 15 s (bands at 108 k-points) and 23 s (bands at 320 k-points) on 16 vCPUs (AMD EPYC).", "BoltzTraP2, band interpolation and Boltzmann transport, 2 runs (9 atoms, 7 bands): 5 s (49 irreducible k-points) and 6 s (108 irreducible k-points) on 4 vCPUs (AMD EPYC).", "Together these used 13 vCPU-minutes."]}}